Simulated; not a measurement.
{"formula": "MnGa2S4", "space_group": "I-4", "property": "electric field gradients and quadrupole couplings", "method": {"name": "r²SCAN", "program": "dft", "known_error": "In our tests on 74 crystals, none a known magnet or with a U, 83 quadrupole couplings lay typically 10% from the measured ones, but small ones can be far off, and in four salts with nearly degenerate d orbitals Fe's Mössbauer splittings were mostly 1.6 to 3 times too large."}, "notes": ["The gradients are for atoms at rest. Vzz is the tensor's principal value of largest size. A coupling is the size of eQVzz/h, for the isotope's tabulated quadrupole moment Q (Stone, IAEA, INDC(NDS)-0833, 2021). A site's number counts its element's sites in the structure's order.", "The gradients are those of the magnetic state, whose order, uneven filling of the orbitals or slight distortion can give a site a gradient or an asymmetry that the structure's symmetry forbids. Where it makes a site's atoms differ, the largest is given. An NQR line leaves out the hyperfine field of that order, which would split it.", "The remaining notes are on the crystal's structure and ground state.", "r²SCAN can choose the wrong magnetic order, or give one to a crystal that really has none."], "caution": "The crystal's structure or ground state is in some doubt; see the notes after the results.", "values": {"sites": {"Mn": {"Vzz_1e21_V_per_m2": 1.95, "asymmetry": 0.0, "isotope": "55Mn", "quadrupole_coupling_size_MHz": 15.6, "highest_NQR_line_MHz": 4.67}, "Ga1": {"Vzz_1e21_V_per_m2": -0.115, "asymmetry": 0.18, "Vzz_axis": "along c", "isotope": "69Ga", "quadrupole_coupling_size_MHz": 0.475, "highest_NQR_line_MHz": 0.239}, "Ga2": {"Vzz_1e21_V_per_m2": 0.23, "asymmetry": 0.03, "Vzz_axis": "along c", "isotope": "69Ga", "quadrupole_coupling_size_MHz": 0.963, "highest_NQR_line_MHz": 0.482}, "S": {"Vzz_1e21_V_per_m2": -9.82, "asymmetry": 0.73, "isotope": "33S", "quadrupole_coupling_size_MHz": 16.5, "highest_NQR_line_MHz": 8.94}}}, "structure": {"cell": {"a": 5.458, "c": 10.278}, "sites": [["Mn", "2a", 0, 0, 0], ["Ga", "2b", 0, 0, 0.5], ["Ga", "2c", 0, 0.5, 0.25], ["S", "8g", 0.2393, 0.24, 0.369]], "relaxed_in": "r²SCAN", "starting_structure": "a calculated one from the Materials Project"}, "ground_state": {"method": "r²SCAN", "program": "dft", "energy_above_hull_meV_per_atom": 0, "magnetic_order": "antiferromagnetic"}, "notes_on_the_results": {"notes": ["By Löwdin's projections, Ga1's p orbital along the axis of Vzz holds 0.55 electrons, and the two across it 0.57 each on average; Ga2's p orbital along the axis of Vzz holds 0.58 electrons, and the two across it 0.56 each on average. These counts move charge from anions to cations, so they compare only between sites with like neighbours, and to about 0.03 electron. So small an imbalance says little about the gradient.", "The remaining notes are on the crystal's structure and ground state.", "Without a U, the gap in r²SCAN of a compound with moments on an open d shell can be several times too narrow."]}, "run_times": {"this_property": ["r²SCAN single point with electric field gradients (14 atoms, 128 k-points, spin-polarised): 24 s on 16 vCPUs (AMD EPYC).", "r²SCAN single point (14 atoms, 128 k-points, spin-polarised): 62 s on 16 vCPUs (AMD EPYC).", "Together these used 23 vCPU-minutes."]}}